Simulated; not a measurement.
{"formula": "Pd3Ag", "space_group": "Cmmm", "property": "magnetic ground state among collinear orders", "method": {"name": "r²SCAN", "program": "dft", "known_error": "On metals with no moment on V to Ni or in an f shell in our tests, it told rightly whether a magnet has a net moment or is an antiferromagnet in 4 of 7, gave moments to 7 of 18 that have no magnetic order, and made weak magnets' moments several times too large. Its competing phases and elements may have used one too. Put on one zero, their energies agreed within 0.13 meV per atom in nine of ten, but about one magnetic run in fifty ended in another state."}, "notes": ["The moments are spins alone, and a site's is that within a sphere whose radius is about 0.4 of its atom's shortest bond.", "A label such as Pd1 counts that element's sites, in the structure's order."], "caution": "Some of these results are doubtful; see the notes after them.", "values": {"magnetic_order": "ferromagnetic", "kind_of_order_is_decided_in_this_method": false, "net_moment_μB_per_formula_unit": 0.5, "magnetisation_T": 0.094, "site_moments_μB": {"Pd1": 0.21, "Pd2": 0.16}, "spin_polarisation_at_fermi_level_percent": -18, "list_of_orders": [{"order": "parallel spins (0.2 μB on only 1/3 of the Pd)", "energy_meV_per_magnetic_atom": 0}, {"order": "no moments", "energy_meV_per_magnetic_atom": 4.5}]}, "structure": {"cell": {"a": 5.553, "b": 8.033, "c": 2.77}, "sites": [["Pd", "2a", 0, 0, 0], ["Pd", "4f", 0.25, 0.25, 0.5], ["Ag", "2b", 0.5, 0, 0]], "relaxed_in": "r²SCAN", "starting_structure": "a calculated one, made by putting other elements into a structure from the Materials Project or the Crystallography Open Database and relaxing it with the learned potential PET-OMat"}, "ground_state": {"method": "r²SCAN", "program": "dft", "energy_above_hull_meV_per_atom": 5}, "notes_on_the_results": {"notes": ["By their coarse meshes of k-points, the list's energies can be several meV off.", "The polarisation is averaged over about 0.1 eV, and is negative since it favours the minority spin.", "The magnetic order is undecided, since the lowest states are too close to rank with confidence. One of them has no moments, and the values are for another. DFT often gives a metal weak moments that the real one lacks, so this one's may not be real.", "This is the lowest state found from six collinear starts. The list's distances and energies, per Pd, are from rougher runs with fewer k-points, on the structure relaxed from parallel spins. With the two compared states relaxed and with the full k-points, the best other state lies 1.2 meV per Pd higher."]}}